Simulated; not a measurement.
{"formula": "Na2MnF5", "space_group": "P2_1/c", "property": "altermagnetism and spin splitting", "method": {"name": "r²SCAN+U (U = 1.7 eV on Mn)", "program": "dft", "known_error": "Its classing of a given order agreed with a second analysis for all 137 antiferromagnets in our tests, and r²SCAN overstated the largest splitting by 40% in the one metal that we set against photoemission (Yang et al., arXiv:2405.12575)."}, "notes": ["These values belong to the calculated collinear order, which may well not be the real one, and another order would have others.", "A mean splitting is over a k-mesh with points where symmetry allows no splitting, which in our tests made it typically 5% too low, and can hide most of a small one.", "The remaining notes are on the crystal's structure and ground state.", "In our tests on five chlorides and bromides, the gap in r²SCAN with a U was up to 1.5 eV too narrow. We have tested no fluoride, whose gap may be several eV too narrow.", "r²SCAN+U can choose the wrong magnetic order, or give one to a crystal that really has none."], "caution": "Some of these results are doubtful; see the notes after them.", "structure": {"cell": {"a": 7.704, "b": 5.21, "c": 10.801, "beta": 108.87}, "sites": [["Na", "4e", 0.1503, 0.0145, 0.3698], ["Na", "4e", 0.3443, 0.5637, 0.182], ["Mn", "2a", 0, 0, 0], ["Mn", "2b", 0.5, 0, 0], ["F", "4e", 0.0504, 0.6501, 0.6675], ["F", "4e", 0.11, 0.1973, 0.5728], ["F", "4e", 0.2503, 0.6709, 0.5027], ["F", "4e", 0.3787, 0.2147, 0.8615], ["F", "4e", 0.4957, 0.749, 0.8767]], "relaxed_in": "r²SCAN+U (U = 1.7 eV on Mn)", "starting_structure": "a calculated one from the Materials Project"}, "values": {"is_altermagnet": true, "largest_spin_moment_within_a_sphere_μB": 3.29, "wave_type": "d", "mean_splitting_in_the_top_1_eV_of_filled_states_eV": 0.003, "mean_splitting_in_the_bottom_1_eV_of_empty_states_eV": 0.0, "largest_splitting_in_those_filled_states_eV": 0.01, "is_clearly_below_other_sorts_of_order": false, "best_other_order_less_best_altermagnet_meV_per_magnetic_atom": 0.0}, "ground_state": {"method": "r²SCAN+U", "program": "dft", "energy_above_hull_meV_per_atom": 0, "magnetic_order": "antiferromagnetic"}, "notes_on_the_results": {"notes": ["In the calculated order, spins are opposed in all of the Mn1–Mn2 pairs at 3.85 Å and in none of the Mn1–Mn1 pairs at 5.21 Å. An element's sites are numbered as they come in the structure. The real crystal's pattern can be another.", "It is an altermagnet, of d-wave type. No translation or inversion takes one spin's atoms to the other's, but a twofold screw rotation does. So the two spins' bands are split, with a sign that changes across two surfaces through Γ. Of the orders that were searched, the best that isn't an altermagnet lies within 0.5 meV per Mn of it, which is too close to rank. That compares the best order of each sort on the structure and k-points of the search's rougher runs, and so leaves out what each gains by relaxing. An order that alternates from cell to cell is no altermagnet. For each of the 7 distinct ways to double the cell, the one that is most like this order was also run, with no atom moved from this order's own relaxed structure. The lowest of those, which alternates across the (011) planes, lies within 0.5 meV per Mn of it, which is too close to rank. The energy that is given for the best other order counts the lowest of the doubled cells too.", "The splittings leave out spin–orbit coupling, and are between each band and the same band of the other spin at its k-point. The largest splitting found in the top 1 eV of the filled states is 0.010 eV, between −0.10 and −0.09 eV from the valence top, at a point near k = (0.25, 0.2, 0.25). Bands are paired in order of energy, which understates a splitting where they cross. Here k is in the reciprocal axes of the conventional cell."]}, "run_times": {"this_property": ["r²SCAN+U single point, 8 runs (spin-polarised): from 32 s (32 atoms, 64 k-points) to 1.8 min (64 atoms, 32 k-points) on 16 vCPUs (AMD EPYC), summing to 8.6 min."]}}